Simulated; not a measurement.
{"step": "Rh(C2H4)2(Cp)* + O* → Rh(C2H4)2* + cyclo[CH(O)CHCHCHCH]*", "covered_by": "O*, 16 in the cell, or 10.2 a nm²", "abbreviations": {"Cp": "cyclopentadienyl, C5H5"}, "face": "Rh(111)", "about": "Part of a network of reactions for the thermal atomic layer deposition of Rh on itself. The slab was cut from the crystal at rev-vdW-DF2's lattice (a = 3.811 Å), and is 6.6 Å thick, with its lowest 50% of atoms held. In rev-vdW-DF2's tests of this slab with Cl, CO and an adatom, a finer k-mesh than the energies' moved an energy of adsorption by up to 0.01 eV (0.6%), a wider cell (where the site was the same) by 0.04 eV (2.1%), and more held layers by 0.06 eV (3.0%), where the percentages are of those energies' mean size. The clean slab has no moment in rev-vdW-DF2, but r²SCAN+rVV10 has a magnetic state that is 3 meV an atom lower, which isn't used.", "method": "Plane-wave PAW DFT in our DFT code. rev-vdW-DF2 made the structures and vibrations, from starts that learned potentials proposed, and r²SCAN+rVV10, optB88-vdW and RPBE are single points on those structures. optB88-vdW is close kin to rev-vdW-DF2, so their agreement shows little. RPBE has no dispersion, so it binds large fragments too weakly, to the slab and to each other. A star marks what is adsorbed. Energies are electronic, with no zero-point energy unless they say so. PET-MAD ran with D3 dispersion. The slab is Rh100, with its lowest 50 atoms held, in a cell of 1.57 nm² by 27.5 Å, with a dipole correction. Its k-mesh is 2×2 shifted for structures and 3×3 for energies, which are extrapolated from a Gaussian smearing of 0.2 eV. Each energy had a search for lower electronic states. rev-vdW-DF2's also tested for a magnet, and the other methods have spin only where it found one. In a bond or a structure the slab's atoms are marked (s) and the layer's (l), and z is from the slab's highest atom under the layer alone. Atoms count as bonded within 1.22 times the sum of their covalent radii plus 0.1 Å, and hollows of different stacking aren't told apart. Wavenumbers are with the slab held still, so by the reduced mass the stretch of a bond to one of its atoms is too low, by up to about half where that atom is much the lighter. The layer is held still too, so the stretch of a heavy atom's bond to one of its light atoms can be several times too low. The layer's copies are spectators, and whatever the equation names is added to them. Every structure has that same count, which stay whole on the slab but are arranged anew, and its energy is taken against the layer alone, as its own search arranged it, which needn't be the lowest way. What is added can squeeze the spectators into the rest of a small cell, which can cost more than on a wide face at this coverage. Only a metal atom that is added, bare or in a complex, may bond to spectators, and not if one of its ligands is their like. Any other bond to one counts as another species, and so as another step. Whether such a layer would form, or last at a process's temperature, isn't tested here. Each reactant and product is at its lowest found, in a cell of its own with the whole layer. But Rh(C2H4)2(Cp)* was sought by landing the free molecule, so a lower form may lie behind a barrier. A path may pass through such a form, and the values still count from the given one.", "the_layer_alone_in_rev-vdW-DF2": {"copies_by_their_bonds": {"O to 3 Rh": 16}}, "search": "The learned potential PET-MAD began 64 scans, and refined the lowest. DFT tried 2 of its lowest paths, and a lower one may exist. Moves between sites, of the spectators too, are taken to be faster than the step.", "known_errors": ["Against 15 barriers of small molecules on Ru, Rh, Ir and NiAl, derived from measurements (three are those of functionals that match molecular beams, one of them RPBE), the mean absolute error was 0.41 eV (46% of the mean size) in rev-vdW-DF2, 0.50 (55%) in r²SCAN+rVV10, 0.35 (39%) in optB88-vdW and 0.16 (18%) in RPBE. On average rev-vdW-DF2 put the 7 from the gas 0.56 eV (77%) too low, the 5 splittings on the surface 0.29 eV (31%) too low and the 3 recombinations 0.28 eV (22%) too high. In rev-vdW-DF2, 29 differences between them of over 0.2 eV (0.87 on average) were 58% off, and 86% had the right sign. So rev-vdW-DF2 missed our pass mark (0.2 eV and 25%, with differences under 50% off and 85% right in sign). RPBE met it. Trends between faces are barely tested. No measured case had a halogen, a precursor or a large ligand, or was on Mo or a silicide.", "In all 26 whole reactions that were checked against tabulated enthalpies (of metal halides, carbonyls and RuO₄), all four methods put the way from the gaseous precursor to the film too far uphill, by a mean 1.6 to 1.9 eV a molecule (47% to 57% of the mean size). Their spread doesn't show this error, and how it's shared among the steps is unknown.", "That check is of clean faces. Among spectators only two values were checked, water's binding among O on Ru and CO's barrier to burning among O on Rh (with 0.44 of a layer, against the measured 0.5), and the mean absolute error was 0.18 eV (20% of the mean size) in rev-vdW-DF2, 0.33 (37%) in r²SCAN+rVV10, 0.18 (21%) in optB88-vdW and 0.27 (30%) in RPBE. These are too few for a pass.", "A lower arrangement may exist. A fragment that is no step's reactant has seldom had such a start.", "Of 161 random states and tops on covered faces, a search twice as long from another seed found one lower by over 0.1 eV for 29 (18%), by 1.12 eV at most, and only a higher one for 25. It found one for 1 of the 2 that had none.", "In 14 random cases with no spin in the narrower cells, VASP's r²SCAN+rVV10 gave the saddles' heights over their two ends within 0.008 eV of this program's on average (1.0% of their mean size), and 0.04 eV at worst."], "outcome": "On the lowest proposed path DFT couldn't converge this step's saddle, so the barrier is only an estimate, which may be too high or too low. The top is no stationary point: DFT relaxed it with its reacting coordinates held where PET-MAD's path was highest, and with springs on any other bond within the adsorbate that was about to part. ", "in_rev-vdW-DF2": {"apart": {"Rh(C2H4)2(Cp)*": "no bond to the slab", "O*": "O to 3 Rh"}, "at_the_top": {"bonds_to_the_slab_Å": {"Rh1–Rh(s)": [2.87], "O24–Rh(s)": [2.01, 2.01, 2.02]}, "own_bonds_Å": {"Rh1–C2": 2.15, "C2–C5": 1.4, "Rh1–C8": 2.12, "C8–C11": 1.4, "C14–C16": 1.43, "C16–C18": 1.39, "C18–C20": 1.47, "C14–C22": 1.45, "C20–C22": 1.38}, "bader_charge_e": 0.3, "bader_charges_e": {"Rh1": 0.73, "C2": -0.08, "C5": -0.08, "C8": -0.08, "C11": -0.07, "C14": 0.0, "C16": -0.03, "C18": -0.04, "C20": -0.04, "C22": -0.03, "O24": -0.71}, "work_function_eV": {"the_layer_alone": 6.56, "with_it": 5.25}, "moment_of_the_cell_μB": 1.14, "wavenumbers_cm-1": "27i 37 46 64 74 81 84 106 126 145 147 152 175 194 262 385 386 398 399 404 433 462 484 499 520 640 660 693 701 774 802 804 805 858 871 910 916 927 951 958 969 974 991 1015 1050 1117 1181 1183 1188 1221 1233 1256 1341 1389 1418 1422 1468 1489 1498 3016 3017 3018 3030 3091 3098 3113 3120 3124 3135 3149 3165 3241", "to_the_nearest_spectators_Å": ["Rh1–O(l) 2.04", "Rh1–O(l) 2.08", "H3–O(l) 2.16"]}}, "notes": ["Rh(C2H4)2(Cp)* is bound differently on the clean face (C to 1 Rh (×5)), so the two faces' values are of unlike states.", "Some of the clean face's values are from a cell of another width.", "The clean face's top is no saddle."], "doubts": ["Some of these results are doubtful; see the notes after them."], "notes_on_the_results": {"doubts": ["Rh(C2H4)2(Cp)* has no bond to the surface, but a Bader charge of +0.88 e in rev-vdW-DF2. The energy of such a transfer of charge depends on the cell's area, and these functionals tend to overstate it.", "The top has a moment, but r²SCAN+rVV10 would make the whole slab a magnet. So that method ran without spin, and its energy includes rev-vdW-DF2's change with spin, of -0.18 eV."]}, "run_times": ["a search for a fragment's layers with the learned potential PET-MAD (133 atoms): 1,316 s on 16 vCPUs (AMD EPYC).", "anneals by molecular dynamics, and relaxations with a learned potential, and not DFT (116 atoms): 147 s on one shared H100.", "relaxations with a learned potential, and not DFT (116 atoms): 1 s on one shared H100.", "rev-vdW-DF2 relaxation of a slab in our DFT code, 4 runs (116 atoms): 80 to 96 s each on 16 vCPUs (AMD EPYC).", "rev-vdW-DF2 single point on a slab in our DFT code, with a search for lower electronic states, 4 runs (116 to 140 atoms): 58 to 1,114 s each on 16 vCPUs (AMD EPYC, Intel Xeon).", "a search for a fragment's poses with the learned potential PET-MAD (123 atoms): 1,338 s on 16 vCPUs (AMD EPYC).", "a search for a step's saddles with the learned potential PET-MAD, 2 runs (124 to 140 atoms): 6,859 to 7,318 s each on 16 vCPUs (AMD EPYC).", "a search for a fragment's poses among spectators with the learned potential PET-MAD (139 atoms): 681 s on 16 vCPUs (AMD EPYC).", "rev-vdW-DF2 search for a saddle and its ends in our DFT code, with the learned potential PET-MAD choosing the steps (140 atoms): 30,384 s on 16 vCPUs (Intel Xeon).", "r²SCAN+rVV10 single point on a slab in our DFT code, with a search for lower electronic states, 2 runs (116 to 140 atoms): 560 to 1,242 s each on 16 vCPUs (AMD EPYC, Intel Xeon).", "optB88-vdW single point on a slab in our DFT code, with a search for lower electronic states (116 atoms): 154 s on 16 vCPUs (AMD EPYC).", "RPBE single point on a slab in our DFT code, with a search for lower electronic states (116 atoms): 140 s on 16 vCPUs (AMD EPYC).", "rev-vdW-DF2 single point on a slab in our DFT code, with a search for lower electronic states (140 atoms): 1,455 s on 32 vCPUs (Intel Xeon).", "optB88-vdW single point on a slab in our DFT code, with a search for lower electronic states (140 atoms): 681 s on 32 vCPUs (AMD EPYC).", "RPBE single point on a slab in our DFT code, with a search for lower electronic states (140 atoms): 416 s on 32 vCPUs (AMD EPYC).", "rev-vdW-DF2 force constants of an adsorbate by finite differences in our DFT code, 4 runs (140 atoms): 3,288 to 5,601 s each on 16 vCPUs (AMD EPYC, Intel Xeon)."]}